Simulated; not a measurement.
{"series": "On amorphous ZrF₄, a reagent hands one Cl to one Zr atom, and leaves with one of the surface's halogen atoms", "what_changes": "the reagent", "about": "These values are gathered from the members' own records, and the series may have further members that aren't given here. A pair of members is compared in the methods that have both. The methods disagree on it if two put it in opposite orders, each by more than any stated margin, and it's otherwise too close to tell if one is within that margin. Signs are counted likewise. A percentage is null where the mean size is within the margin. Agreement between methods doesn't show that they're right.", "quantities": [{"quantity": "the barrier from the lowest earlier minimum on the surface to the saddle, in eV", "methods_and_checks": ["A model of a step in thermal atomic layer etching. Materials and reagents are varied systematically, so this pair needn't be a known or workable etch. A star marks what is bound to the surface. Each gas is the one written molecule, though some would condense or form dimers, as those of Al and Ga do strongly. Plane-wave PAW DFT on slabs in the DFT code, with no zero-point terms. A learned potential proposed the structures, r²SCAN+rVV10 converged them, and any other method is a single point on those. This sort missed our check against the temperatures at which chlorosilanes begin to exchange Cl for F on fluoride powders, which tests only an order. Over 14 cases, the path's highest point over the free reagent in r²SCAN+rVV10 put 16 of 22 like pairs (73%) in the measured order, where the mark was 75% and chance gives 50%. No other reagent or sort of surface was tested. Si(CH₃)₄, which doesn't react, lay above SiCl₄ on 5 of the 5 fluorides that have both values, where the mark was 5 of 6. No single step's measured barrier was found. RPBE has no dispersion term, so can put a state that dispersion binds, as it does a large adsorbed molecule, far too high. The methods' agreement is therefore also counted without it. A search with twice the effort and another seed led DFT to a highest saddle or a product over 0.1 eV lower in 8 of 28 repeated cases (by up to 1.19 eV), and to another sort of outcome in 3. On bare oxides alone, it found a lower one in 4 of 7. "], "members": [{"member": "AlCl(CH₃)₂", "note": "F* + AlCl(CH₃)₂ → Cl* + AlF(CH₃)₂. Al goes to a terminal F of the same Zr atom. The Al–F bond is already made at the path's start, and its forming may have a barrier. In r²SCAN+rVV10 this path's own products lie 1.1 eV above the saddle. Its own record lists a doubt.", "r²SCAN+rVV10": 0.53, "HSE06-D3(BJ)": 0.54, "rev-vdW-DF2": 0.42, "RPBE": 0.21, "ωB97M-V": 0.52}, {"member": "SiCl₂(CH₃)₂", "note": "F* + SiCl₂(CH₃)₂ → Cl* + SiFCl(CH₃)₂. Si goes to a terminal F of the same Zr atom. Its own record lists a doubt.", "r²SCAN+rVV10": 0.7, "HSE06-D3(BJ)": 0.7, "rev-vdW-DF2": 0.65, "RPBE": 0.57, "ωB97M-V": 0.71}, {"member": "SiHCl(CH₃)₂", "note": "F* + SiHCl(CH₃)₂ → Cl* + SiHF(CH₃)₂. Si goes to a terminal F of the same Zr atom. Its own record lists a doubt.", "r²SCAN+rVV10": 0.74, "HSE06-D3(BJ)": 0.82, "rev-vdW-DF2": 0.71, "RPBE": 0.5, "ωB97M-V": 0.78}, {"member": "TiCl₄", "note": "F* + TiCl₄ → Cl* + TiFCl₃. Ti goes to a terminal F of the same Zr atom. The Ti–F bond is already made at the path's start, and its forming may have a barrier. In r²SCAN+rVV10 this path's own products lie 0.6 eV above the saddle. Its own record lists a doubt.", "r²SCAN+rVV10": 0.02, "HSE06-D3(BJ)": 0.03, "rev-vdW-DF2": 0.03, "RPBE": 0.06, "ωB97M-V": 0.0}], "agreement": {"margin": 0.03, "all methods but RPBE": {"on_each_member's_sign": {"agree": 3, "disagree": 0, "too_close_to_tell": 1}, "on_each_pair's_order": {"agree": 6, "disagree": 0}}, "all methods": {"on_each_member's_sign": {"agree": 3, "disagree": 0, "too_close_to_tell": 1}, "on_each_pair's_order": {"agree": 5, "disagree": 1}}, "HSE06-D3(BJ) against r²SCAN+rVV10": {"on_each_member's_sign": {"agree": 3, "disagree": 0, "too_close_to_tell": 1}, "on_each_pair's_order": {"agree": 6, "disagree": 0}, "mean_difference": 0.025, "mean_absolute_difference_as_percent_of_the_mean_size": 5.0, "mean_absolute_difference_in_changes_between_members_as_percent_of_their_mean_size": 10.3}, "rev-vdW-DF2 against r²SCAN+rVV10": {"on_each_member's_sign": {"agree": 3, "disagree": 0, "too_close_to_tell": 1}, "on_each_pair's_order": {"agree": 6, "disagree": 0}, "mean_difference": -0.045, "mean_absolute_difference_as_percent_of_the_mean_size": 10.1, "mean_absolute_difference_in_changes_between_members_as_percent_of_their_mean_size": 16.3}, "ωB97M-V against r²SCAN+rVV10": {"on_each_member's_sign": {"agree": 3, "disagree": 0, "too_close_to_tell": 1}, "on_each_pair's_order": {"agree": 6, "disagree": 0}, "mean_difference": 0.005, "mean_absolute_difference_as_percent_of_the_mean_size": 4.0, "mean_absolute_difference_in_changes_between_members_as_percent_of_their_mean_size": 8.6}, "RPBE against r²SCAN+rVV10": {"on_each_member's_sign": {"agree": 3, "disagree": 0, "too_close_to_tell": 1}, "on_each_pair's_order": {"agree": 5, "disagree": 1}, "mean_difference": -0.163, "mean_absolute_difference_as_percent_of_the_mean_size": 36.7, "mean_absolute_difference_in_changes_between_members_as_percent_of_their_mean_size": 51.1}}}, {"quantity": "the largest rise on the whole way from the reactants to the products, any desorption included, in eV", "methods_and_checks": ["A model of a step in thermal atomic layer etching. Materials and reagents are varied systematically, so this pair needn't be a known or workable etch. A star marks what is bound to the surface. Each gas is the one written molecule, though some would condense or form dimers, as those of Al and Ga do strongly. Plane-wave PAW DFT on slabs in the DFT code, with no zero-point terms. A learned potential proposed the structures, r²SCAN+rVV10 converged them, and any other method is a single point on those. This sort missed our check against the temperatures at which chlorosilanes begin to exchange Cl for F on fluoride powders, which tests only an order. Over 14 cases, the path's highest point over the free reagent in r²SCAN+rVV10 put 16 of 22 like pairs (73%) in the measured order, where the mark was 75% and chance gives 50%. No other reagent or sort of surface was tested. Si(CH₃)₄, which doesn't react, lay above SiCl₄ on 5 of the 5 fluorides that have both values, where the mark was 5 of 6. No single step's measured barrier was found. RPBE has no dispersion term, so can put a state that dispersion binds, as it does a large adsorbed molecule, far too high. The methods' agreement is therefore also counted without it. A search with twice the effort and another seed led DFT to a highest saddle or a product over 0.1 eV lower in 8 of 28 repeated cases (by up to 1.19 eV), and to another sort of outcome in 3. On bare oxides alone, it found a lower one in 4 of 7. "], "members": [{"member": "AlCl(CH₃)₂", "note": "F* + AlCl(CH₃)₂ → Cl* + AlF(CH₃)₂. Al goes to a terminal F of the same Zr atom. The Al–F bond is already made at the path's start, and its forming may have a barrier. In r²SCAN+rVV10 this path's own products lie 1.1 eV above the saddle. In r²SCAN+rVV10 it is the leaving molecule's desorption (with any later settling of the surface), after the exchange, from the most strongly bound state that a separate search found, into which no path was calculated. Along the path alone it's 1.68 eV. Its own record lists a doubt.", "r²SCAN+rVV10": 1.94, "HSE06-D3(BJ)": 1.79, "rev-vdW-DF2": 1.54, "RPBE": 0.53, "ωB97M-V": 1.9}, {"member": "SiCl₂(CH₃)₂", "note": "F* + SiCl₂(CH₃)₂ → Cl* + SiFCl(CH₃)₂. Si goes to a terminal F of the same Zr atom. Its own record lists a doubt.", "r²SCAN+rVV10": 0.7, "HSE06-D3(BJ)": 0.7, "rev-vdW-DF2": 0.65, "RPBE": 1.05, "ωB97M-V": 0.71}, {"member": "SiHCl(CH₃)₂", "note": "F* + SiHCl(CH₃)₂ → Cl* + SiHF(CH₃)₂. Si goes to a terminal F of the same Zr atom. Its own record lists a doubt.", "r²SCAN+rVV10": 0.75, "HSE06-D3(BJ)": 0.82, "rev-vdW-DF2": 0.71, "RPBE": 0.93, "ωB97M-V": 0.78}, {"member": "TiCl₄", "note": "F* + TiCl₄ → Cl* + TiFCl₃. Ti goes to a terminal F of the same Zr atom. The Ti–F bond is already made at the path's start, and its forming may have a barrier. In r²SCAN+rVV10 this path's own products lie 0.6 eV above the saddle. Its own record lists a doubt.", "r²SCAN+rVV10": 0.68, "HSE06-D3(BJ)": 0.62, "rev-vdW-DF2": 0.39, "RPBE": 0.78, "ωB97M-V": 0.65}], "agreement": {"margin": 0.03, "all methods but RPBE": {"on_each_member's_sign": {"agree": 4, "disagree": 0}, "on_each_pair's_order": {"agree": 5, "disagree": 0, "too_close_to_tell": 1}}, "all methods": {"on_each_member's_sign": {"agree": 4, "disagree": 0}, "on_each_pair's_order": {"agree": 1, "disagree": 4, "too_close_to_tell": 1}}, "HSE06-D3(BJ) against r²SCAN+rVV10": {"on_each_member's_sign": {"agree": 4, "disagree": 0}, "on_each_pair's_order": {"agree": 5, "disagree": 0, "too_close_to_tell": 1}, "mean_difference": -0.035, "mean_absolute_difference_as_percent_of_the_mean_size": 6.9, "mean_absolute_difference_in_changes_between_members_as_percent_of_their_mean_size": 18.8}, "rev-vdW-DF2 against r²SCAN+rVV10": {"on_each_member's_sign": {"agree": 4, "disagree": 0}, "on_each_pair's_order": {"agree": 5, "disagree": 0, "too_close_to_tell": 1}, "mean_difference": -0.195, "mean_absolute_difference_as_percent_of_the_mean_size": 19.2, "mean_absolute_difference_in_changes_between_members_as_percent_of_their_mean_size": 34.5}, "ωB97M-V against r²SCAN+rVV10": {"on_each_member's_sign": {"agree": 4, "disagree": 0}, "on_each_pair's_order": {"agree": 5, "disagree": 0, "too_close_to_tell": 1}, "mean_difference": -0.0075, "mean_absolute_difference_as_percent_of_the_mean_size": 2.7, "mean_absolute_difference_in_changes_between_members_as_percent_of_their_mean_size": 6.5}, "RPBE against r²SCAN+rVV10": {"on_each_member's_sign": {"agree": 4, "disagree": 0}, "on_each_pair's_order": {"agree": 1, "disagree": 4, "too_close_to_tell": 1}, "mean_difference": -0.195, "mean_absolute_difference_as_percent_of_the_mean_size": 50.1, "mean_absolute_difference_in_changes_between_members_as_percent_of_their_mean_size": 139.9}}}, {"quantity": "the saddle's energy from the gas, in eV", "methods_and_checks": ["A model of a step in thermal atomic layer etching. Materials and reagents are varied systematically, so this pair needn't be a known or workable etch. A star marks what is bound to the surface. Each gas is the one written molecule, though some would condense or form dimers, as those of Al and Ga do strongly. Plane-wave PAW DFT on slabs in the DFT code, with no zero-point terms. A learned potential proposed the structures, r²SCAN+rVV10 converged them, and any other method is a single point on those. This sort missed our check against the temperatures at which chlorosilanes begin to exchange Cl for F on fluoride powders, which tests only an order. Over 14 cases, the path's highest point over the free reagent in r²SCAN+rVV10 put 16 of 22 like pairs (73%) in the measured order, where the mark was 75% and chance gives 50%. No other reagent or sort of surface was tested. Si(CH₃)₄, which doesn't react, lay above SiCl₄ on 5 of the 5 fluorides that have both values, where the mark was 5 of 6. No single step's measured barrier was found. RPBE has no dispersion term, so can put a state that dispersion binds, as it does a large adsorbed molecule, far too high. The methods' agreement is therefore also counted without it. A search with twice the effort and another seed led DFT to a highest saddle or a product over 0.1 eV lower in 8 of 28 repeated cases (by up to 1.19 eV), and to another sort of outcome in 3. On bare oxides alone, it found a lower one in 4 of 7. "], "members": [{"member": "AlCl(CH₃)₂", "note": "F* + AlCl(CH₃)₂ → Cl* + AlF(CH₃)₂. Al goes to a terminal F of the same Zr atom. The Al–F bond is already made at the path's start, and its forming may have a barrier. In r²SCAN+rVV10 this path's own products lie 1.1 eV above the saddle. Its own record lists a doubt.", "r²SCAN+rVV10": -1.11, "HSE06-D3(BJ)": -1.0, "rev-vdW-DF2": -0.86, "RPBE": 0.03, "ωB97M-V": -1.08}, {"member": "SiCl₂(CH₃)₂", "note": "F* + SiCl₂(CH₃)₂ → Cl* + SiFCl(CH₃)₂. Si goes to a terminal F of the same Zr atom. Its own record lists a doubt.", "r²SCAN+rVV10": 0.1, "HSE06-D3(BJ)": 0.14, "rev-vdW-DF2": 0.23, "RPBE": 1.05, "ωB97M-V": 0.12}, {"member": "SiHCl(CH₃)₂", "note": "F* + SiHCl(CH₃)₂ → Cl* + SiHF(CH₃)₂. Si goes to a terminal F of the same Zr atom. Its own record lists a doubt.", "r²SCAN+rVV10": 0.01, "HSE06-D3(BJ)": 0.06, "rev-vdW-DF2": 0.15, "RPBE": 0.93, "ωB97M-V": 0.03}, {"member": "TiCl₄", "note": "F* + TiCl₄ → Cl* + TiFCl₃. Ti goes to a terminal F of the same Zr atom. The Ti–F bond is already made at the path's start, and its forming may have a barrier. In r²SCAN+rVV10 this path's own products lie 0.6 eV above the saddle. Its own record lists a doubt.", "r²SCAN+rVV10": -0.56, "HSE06-D3(BJ)": -0.54, "rev-vdW-DF2": -0.29, "RPBE": 0.57, "ωB97M-V": -0.54}], "agreement": {"margin": 0.03, "all methods but RPBE": {"on_each_member's_sign": {"agree": 3, "disagree": 0, "too_close_to_tell": 1}, "on_each_pair's_order": {"agree": 6, "disagree": 0}}, "all methods": {"on_each_member's_sign": {"agree": 1, "disagree": 1, "too_close_to_tell": 2}, "on_each_pair's_order": {"agree": 6, "disagree": 0}}, "HSE06-D3(BJ) against r²SCAN+rVV10": {"on_each_member's_sign": {"agree": 3, "disagree": 0, "too_close_to_tell": 1}, "on_each_pair's_order": {"agree": 6, "disagree": 0}, "mean_difference": 0.055, "mean_absolute_difference_as_percent_of_the_mean_size": 12.4, "mean_absolute_difference_in_changes_between_members_as_percent_of_their_mean_size": 6.7}, "rev-vdW-DF2 against r²SCAN+rVV10": {"on_each_member's_sign": {"agree": 3, "disagree": 0, "too_close_to_tell": 1}, "on_each_pair's_order": {"agree": 6, "disagree": 0}, "mean_difference": 0.198, "mean_absolute_difference_as_percent_of_the_mean_size": 44.4, "mean_absolute_difference_in_changes_between_members_as_percent_of_their_mean_size": 12.6}, "ωB97M-V against r²SCAN+rVV10": {"on_each_member's_sign": {"agree": 3, "disagree": 0, "too_close_to_tell": 1}, "on_each_pair's_order": {"agree": 6, "disagree": 0}, "mean_difference": 0.0225, "mean_absolute_difference_as_percent_of_the_mean_size": 5.1, "mean_absolute_difference_in_changes_between_members_as_percent_of_their_mean_size": 0.7}, "RPBE against r²SCAN+rVV10": {"on_each_member's_sign": {"agree": 1, "disagree": 1, "too_close_to_tell": 2}, "on_each_pair's_order": {"agree": 6, "disagree": 0}, "mean_difference": 1.04, "mean_absolute_difference_as_percent_of_the_mean_size": 232.6, "mean_absolute_difference_in_changes_between_members_as_percent_of_their_mean_size": 20.0}}}, {"quantity": "the adsorption energy, in eV", "methods_and_checks": ["A model of a step in thermal atomic layer etching. Materials and reagents are varied systematically, so this pair needn't be a known or workable etch. A star marks what is bound to the surface. Each gas is the one written molecule, though some would condense or form dimers, as those of Al and Ga do strongly. Plane-wave PAW DFT on slabs in the DFT code, with no zero-point terms. A learned potential proposed the structures, r²SCAN+rVV10 converged them, and any other method is a single point on those. This sort missed our check against the temperatures at which chlorosilanes begin to exchange Cl for F on fluoride powders, which tests only an order. Over 14 cases, the path's highest point over the free reagent in r²SCAN+rVV10 put 16 of 22 like pairs (73%) in the measured order, where the mark was 75% and chance gives 50%. No other reagent or sort of surface was tested. Si(CH₃)₄, which doesn't react, lay above SiCl₄ on 5 of the 5 fluorides that have both values, where the mark was 5 of 6. No single step's measured barrier was found. RPBE has no dispersion term, so can put a state that dispersion binds, as it does a large adsorbed molecule, far too high. The methods' agreement is therefore also counted without it. A search with twice the effort and another seed led DFT to a highest saddle or a product over 0.1 eV lower in 8 of 28 repeated cases (by up to 1.19 eV), and to another sort of outcome in 3. On bare oxides alone, it found a lower one in 4 of 7. "], "members": [{"member": "AlCl(CH₃)₂", "note": "F* + AlCl(CH₃)₂ → Cl* + AlF(CH₃)₂. The gas is bound as an adduct, by its Al to the surface's F. Its own record lists a doubt.", "r²SCAN+rVV10": -1.64, "HSE06-D3(BJ)": -1.54, "rev-vdW-DF2": -1.29, "RPBE": -0.18, "ωB97M-V": -1.6}, {"member": "SiCl₂(CH₃)₂", "note": "F* + SiCl₂(CH₃)₂ → Cl* + SiFCl(CH₃)₂. Its own record lists a doubt.", "r²SCAN+rVV10": -0.61, "HSE06-D3(BJ)": -0.57, "rev-vdW-DF2": -0.42, "RPBE": 0.48, "ωB97M-V": -0.6}, {"member": "SiHCl(CH₃)₂", "note": "F* + SiHCl(CH₃)₂ → Cl* + SiHF(CH₃)₂. Its own record lists a doubt.", "r²SCAN+rVV10": -0.73, "HSE06-D3(BJ)": -0.76, "rev-vdW-DF2": -0.56, "RPBE": 0.43, "ωB97M-V": -0.75}, {"member": "TiCl₄", "note": "F* + TiCl₄ → Cl* + TiFCl₃. The gas is bound as an adduct, by its Ti to the surface's F. A ligand has all but passed to the surface. Its own record lists a doubt.", "r²SCAN+rVV10": -0.58, "HSE06-D3(BJ)": -0.57, "rev-vdW-DF2": -0.32, "RPBE": 0.5, "ωB97M-V": -0.54}], "agreement": {"margin": 0.03, "all methods but RPBE": {"on_each_member's_sign": {"agree": 4, "disagree": 0}, "on_each_pair's_order": {"agree": 5, "disagree": 0, "too_close_to_tell": 1}}, "all methods": {"on_each_member's_sign": {"agree": 1, "disagree": 3}, "on_each_pair's_order": {"agree": 5, "disagree": 0, "too_close_to_tell": 1}}, "HSE06-D3(BJ) against r²SCAN+rVV10": {"on_each_member's_sign": {"agree": 4, "disagree": 0}, "on_each_pair's_order": {"agree": 5, "disagree": 0, "too_close_to_tell": 1}, "mean_difference": 0.03, "mean_absolute_difference_as_percent_of_the_mean_size": 5.1, "mean_absolute_difference_in_changes_between_members_as_percent_of_their_mean_size": 12.7}, "rev-vdW-DF2 against r²SCAN+rVV10": {"on_each_member's_sign": {"agree": 4, "disagree": 0}, "on_each_pair's_order": {"agree": 5, "disagree": 0, "too_close_to_tell": 1}, "mean_difference": 0.242, "mean_absolute_difference_as_percent_of_the_mean_size": 27.2, "mean_absolute_difference_in_changes_between_members_as_percent_of_their_mean_size": 18.5}, "ωB97M-V against r²SCAN+rVV10": {"on_each_member's_sign": {"agree": 4, "disagree": 0}, "on_each_pair's_order": {"agree": 5, "disagree": 0, "too_close_to_tell": 1}, "mean_difference": 0.0175, "mean_absolute_difference_as_percent_of_the_mean_size": 3.1, "mean_absolute_difference_in_changes_between_members_as_percent_of_their_mean_size": 6.4}, "RPBE against r²SCAN+rVV10": {"on_each_member's_sign": {"agree": 1, "disagree": 3}, "on_each_pair's_order": {"agree": 5, "disagree": 0, "too_close_to_tell": 1}, "mean_difference": 1.2, "mean_absolute_difference_as_percent_of_the_mean_size": 134.6, "mean_absolute_difference_in_changes_between_members_as_percent_of_their_mean_size": 36.7}}}, {"quantity": "the reaction energy, in eV", "methods_and_checks": ["A model of a step in thermal atomic layer etching. Materials and reagents are varied systematically, so this pair needn't be a known or workable etch. A star marks what is bound to the surface. Each gas is the one written molecule, though some would condense or form dimers, as those of Al and Ga do strongly. Plane-wave PAW DFT on slabs in the DFT code, with no zero-point terms. A learned potential proposed the structures, r²SCAN+rVV10 converged them, and any other method is a single point on those. This sort missed our check against the temperatures at which chlorosilanes begin to exchange Cl for F on fluoride powders, which tests only an order. Over 14 cases, the path's highest point over the free reagent in r²SCAN+rVV10 put 16 of 22 like pairs (73%) in the measured order, where the mark was 75% and chance gives 50%. No other reagent or sort of surface was tested. Si(CH₃)₄, which doesn't react, lay above SiCl₄ on 5 of the 5 fluorides that have both values, where the mark was 5 of 6. No single step's measured barrier was found. RPBE has no dispersion term, so can put a state that dispersion binds, as it does a large adsorbed molecule, far too high. The methods' agreement is therefore also counted without it. A search with twice the effort and another seed led DFT to a highest saddle or a product over 0.1 eV lower in 8 of 28 repeated cases (by up to 1.19 eV), and to another sort of outcome in 3. On bare oxides alone, it found a lower one in 4 of 7. "], "members": [{"member": "AlCl(CH₃)₂", "note": "F* + AlCl(CH₃)₂ → Cl* + AlF(CH₃)₂. Its own record lists a doubt.", "r²SCAN+rVV10": 0.04, "HSE06-D3(BJ)": 0.04, "rev-vdW-DF2": 0.03, "RPBE": 0.13, "ωB97M-V": 0.06}, {"member": "SiCl₂(CH₃)₂", "note": "F* + SiCl₂(CH₃)₂ → Cl* + SiFCl(CH₃)₂. Its own record lists a doubt.", "r²SCAN+rVV10": -0.22, "HSE06-D3(BJ)": -0.19, "rev-vdW-DF2": -0.15, "RPBE": -0.06, "ωB97M-V": -0.18}, {"member": "SiHCl(CH₃)₂", "note": "F* + SiHCl(CH₃)₂ → Cl* + SiHF(CH₃)₂. Its own record lists a doubt.", "r²SCAN+rVV10": -0.14, "HSE06-D3(BJ)": -0.12, "rev-vdW-DF2": -0.08, "RPBE": 0.01, "ωB97M-V": -0.1}, {"member": "TiCl₄", "note": "F* + TiCl₄ → Cl* + TiFCl₃. Its own record lists a doubt.", "r²SCAN+rVV10": 0.04, "HSE06-D3(BJ)": 0.04, "rev-vdW-DF2": 0.07, "RPBE": 0.1, "ωB97M-V": 0.04}], "agreement": {"margin": 0.03, "all methods but RPBE": {"on_each_member's_sign": {"agree": 3, "disagree": 0, "too_close_to_tell": 1}, "on_each_pair's_order": {"agree": 5, "disagree": 0, "too_close_to_tell": 1}}, "all methods": {"on_each_member's_sign": {"agree": 2, "disagree": 0, "too_close_to_tell": 2}, "on_each_pair's_order": {"agree": 5, "disagree": 0, "too_close_to_tell": 1}}, "HSE06-D3(BJ) against r²SCAN+rVV10": {"on_each_member's_sign": {"agree": 4, "disagree": 0}, "on_each_pair's_order": {"agree": 5, "disagree": 0, "too_close_to_tell": 1}, "mean_difference": 0.0125, "mean_absolute_difference_as_percent_of_the_mean_size": 11.4, "mean_absolute_difference_in_changes_between_members_as_percent_of_their_mean_size": 11.5}, "rev-vdW-DF2 against r²SCAN+rVV10": {"on_each_member's_sign": {"agree": 3, "disagree": 0, "too_close_to_tell": 1}, "on_each_pair's_order": {"agree": 5, "disagree": 0, "too_close_to_tell": 1}, "mean_difference": 0.0375, "mean_absolute_difference_as_percent_of_the_mean_size": 38.6, "mean_absolute_difference_in_changes_between_members_as_percent_of_their_mean_size": 28.1}, "ωB97M-V against r²SCAN+rVV10": {"on_each_member's_sign": {"agree": 4, "disagree": 0}, "on_each_pair's_order": {"agree": 5, "disagree": 0, "too_close_to_tell": 1}, "mean_difference": 0.025, "mean_absolute_difference_as_percent_of_the_mean_size": 22.7, "mean_absolute_difference_in_changes_between_members_as_percent_of_their_mean_size": 14.6}, "RPBE against r²SCAN+rVV10": {"on_each_member's_sign": {"agree": 3, "disagree": 0, "too_close_to_tell": 1}, "on_each_pair's_order": {"agree": 5, "disagree": 0, "too_close_to_tell": 1}, "mean_difference": 0.115, "mean_absolute_difference_as_percent_of_the_mean_size": 104.5, "mean_absolute_difference_in_changes_between_members_as_percent_of_their_mean_size": 37.5}}}]}